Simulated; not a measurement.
{"formula": "NiPtO2", "space_group": "R-3m", "property": "orbital make-up of the electronic states", "method": {"name": "r²SCAN+U (U = 2.4 eV on Ni), with Löwdin's projections of the states", "program": "our DFT code", "known_error": "In our tests on eleven compounds of Cr to Ni, VASP's U, which acts on other orbitals than our DFT code's, gave the d states 1 to 9 points more of the valence edge, in one made the lowest empty state another band's, and moved the d states' centre up by up to 0.4 eV and the anion's p down by up to 0.6 in the five where those were compared, while another choice of orbitals often changes a share by 10 to 60% of itself."}, "notes": ["Our DFT code projects the states on free atoms' orbitals, made orthogonal by Löwdin's method, and our own script averages over energy, so counts and shares are approximate.", "A shell's centre is the mean energy of the middle 80% of its filled states, over all its element's atoms, and its marks are the means around their 10% and 90% points. Its count includes its share of the bonds, so a formally empty shell has one too.", "What a shell has below the lowest energy that is counted, as in the 2s bands of N, O and F, is left out, so its count can be short.", "Energies are from the Fermi level, and states are counted down to −12 eV. A shell may have gaps between its marks, so its centre is a mean and needn't be a level. Weight in a distant band can pull a mark far out, and the centre too.", "The U lowers the filled states of the shell that it acts on and raises the empty ones, so these figures depend on its size.", "Densities of states are of both spins, and are converged to about 5%, except beside narrow peaks and in dips. Those at the Fermi level are averaged over about 0.1 eV, so beside a steep edge they take in its tail.", "The rest of the states lies in shells that aren't named, such as most elements' outer s, or in no orbital, as between the atoms. Most metals' empty p shells aren't projected on, so their neighbours' counts and shares take in part of that weight.", "These states are calculated without spin–orbit coupling, which would split Pt 5d.", "The remaining notes are on the crystal's structure and ground state.", "r²SCAN+U can choose the wrong magnetic order, or give one to a crystal that really has none."], "caution": "The crystal's structure or ground state is in some doubt; see the notes after the results.", "values": {"filled_shells": {"Ni 3d": {"electrons_per_atom": 8.1, "centre_eV": -3.4, "lower_mark_eV": -6.4, "upper_mark_eV": -1.6}, "Pt 5d": {"electrons_per_atom": 8.4, "centre_eV": -3.11, "lower_mark_eV": -6.1, "upper_mark_eV": -0.8}, "O 2p": {"electrons_per_atom": 5.0, "centre_eV": -4.62, "lower_mark_eV": -7.4, "upper_mark_eV": -1.2}}, "states_at_the_fermi_level_per_eV_per_atom": 0.35, "mean_states_per_eV_per_atom_in_ranges_from_the_fermi_level": {"−1.5 to 0 eV": 0.68, "−0.3 to 0 eV": 0.42, "0 to 0.3 eV": 0.31, "0 to 1.5 eV": 0.25}, "shares_at_the_fermi_level_percent": {"Pt 5d": 40, "O 2p": 39, "Ni 3d": 14, "the rest": 7}, "states_at_the_fermi_level_per_eV_per_atom_of_its_element": {"Ni 3d": 0.19, "Pt 5d": 0.56, "O 2p": 0.27}}, "structure": {"cell": {"a": 2.886, "c": 18.018}, "sites": [["Ni", "3a", 0, 0, 0], ["Pt", "3b", 0, 0, 0.5], ["O", "6c", 0, 0, 0.3918]], "relaxed_in": "r²SCAN+U (U = 2.4 eV on Ni)", "starting_structure": "a calculated one from the Materials Project"}, "ground_state": {"method": "r²SCAN+U", "program": "our DFT code", "energy_above_hull_meV_per_atom": 2, "magnetic_order": "ferromagnetic"}, "notes_on_the_results": {"notes": ["Within 1.5 eV of the Fermi level the density of states, per eV and atom and averaged over about 0.1 eV, is highest (1.01) at −1.25 eV. Within 1.5 eV of the Fermi level it is lowest (0.11) at +1.25 eV.", "The remaining notes are on the crystal's structure and ground state.", "The electrons with a U may settle in several states, and this is the lowest that a search found in this cell.", "The crystal comes out as a metal with its U, which suits insulators: a U favours moments, and an order of charges or orbitals that would open a gap can be missed."]}, "run_times": {"this_property": ["Our DFT code, r²SCAN+U single point with density of states (4 atoms, 14×14×14 k-mesh, 26×26×26 k-mesh for the density of states, spin-polarised): 44 s on 16 vCPUs (AMD EPYC)."]}}